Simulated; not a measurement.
{"formula": "Ni2HfSe3", "space_group": "P2_1/m", "property": "orbital make-up of the electronic states", "method": {"name": "r²SCAN+rVV10, with Löwdin's projections of the states", "program": "our DFT code", "known_error": "In our tests on 61 crystals, our DFT code and VASP agreed within 0.05 eV on a centre and 1 point on a share nine times in ten, but another choice of orbitals often changes a share by 10 to 60% of itself, and typically moves a centre by 0.1 eV, or by 0.3 for an early metal's d and 0.7 for a metal's p."}, "notes": ["Our DFT code projects the states on free atoms' orbitals, made orthogonal by Löwdin's method, and our own script averages over energy, so counts and shares are approximate.", "A shell's centre is the mean energy of the middle 80% of its filled states, over all its element's atoms, and its marks are the means around their 10% and 90% points. Its count includes its share of the bonds, so a formally empty shell has one too.", "Energies are from the Fermi level, and states are counted down to −12 eV, or −17 for Hf 5d and Se 4p. A shell may have gaps between its marks, so its centre is a mean and needn't be a level. Weight in a distant band can pull a mark far out, and the centre too.", "Densities of states are of both spins, and are converged to about 5%, except beside narrow peaks and in dips. Those at the Fermi level are averaged over about 0.1 eV, so beside a steep edge they take in its tail.", "The rest of the states lies in shells that aren't named, such as most elements' outer s, or in no orbital, as between the atoms. Most metals' empty p shells aren't projected on, so their neighbours' counts and shares take in part of that weight.", "These states are calculated without spin–orbit coupling, which would split Hf 5d and Se 4p.", "The remaining notes are on the crystal's structure and ground state.", "Without a U, r²SCAN+rVV10 can turn an insulating sulfide or selenide with moments into a metal, as r²SCAN did GaV₄S₈ in our tests, though most such metals had no gap in HSE06 either.", "r²SCAN+rVV10 can give a metal moments that are too large, or that the real one lacks, and can choose the wrong order."], "caution": "The crystal's structure or ground state is in some doubt; see the notes after the results.", "structure": {"cell": {"a": 6.876, "b": 3.691, "c": 9.844, "beta": 102.59}, "sites": [["Ni", "2e", 0.0553, 0.25, 0.4313], ["Ni", "2e", 0.5797, 0.25, 0.0818], ["Hf", "2e", 0.2259, 0.25, 0.7004], ["Se", "2e", 0.588, 0.25, 0.8389], ["Se", "2e", 0.7294, 0.25, 0.5024], ["Se", "2e", 0.9411, 0.25, 0.1748]], "relaxed_in": "r²SCAN+rVV10", "starting_structure": "a calculated one from the Alexandria database"}, "values": {"filled_shells": {"Ni 3d": {"electrons_per_atom": 8.8, "centre_eV": -2.06, "lower_mark_eV": -4.1, "upper_mark_eV": -0.7}, "Hf 5d": {"electrons_per_atom": 3.0, "centre_eV": null, "lower_mark_eV": null, "upper_mark_eV": -0.8}, "Se 4p": {"electrons_per_atom": 4.5, "centre_eV": -3.67, "lower_mark_eV": -5.7, "upper_mark_eV": -1.0}}, "states_at_the_fermi_level_per_eV_per_atom": 0.52, "mean_states_per_eV_per_atom_in_ranges_from_the_fermi_level": {"−1.5 to 0 eV": 1.02, "−0.3 to 0 eV": 0.6, "0 to 0.3 eV": 0.59, "0 to 1.5 eV": 0.24}, "shares_at_the_fermi_level_percent": {"Ni 3d": 61, "Se 4p": 28, "Hf 5d": 8, "the rest": 3}, "states_at_the_fermi_level_per_eV_per_atom_of_its_element": {"Ni 3d": 0.95, "Hf 5d": 0.24, "Se 4p": 0.29}}, "ground_state": {"method": "r²SCAN+rVV10", "program": "our DFT code", "energy_above_hull_meV_per_atom": 112, "magnetic_order": "antiferromagnetic", "kind_of_order_is_decided_in_this_method": false}, "notes_on_the_results": {"notes": ["Part of Hf 5d lies far down, among the s bands, which pull its lower mark down to −9.9 eV, and can pull its centre too, which comes out at −3.42 eV, so neither is given as a value.", "Within 1.5 eV of the Fermi level the density of states, per eV and atom and averaged over about 0.1 eV, is highest (1.66) at −1.45 eV. It stays above half of that from −2.38 to −0.58 eV, which reaches beyond those 1.5 eV. Within 1.5 eV of the Fermi level it is lowest (0.047) at +0.95 eV.", "The remaining notes are on the crystal's structure and ground state.", "The magnetic order is undecided, since the lowest states are too close to rank with confidence."]}, "run_times": {"this_property": ["Our DFT code, r²SCAN+rVV10 single point with density of states (24 atoms, 120 k-points, 756-point k-mesh for the density of states, spin-polarised): 3.3 min on 16 vCPUs (AMD EPYC)."]}}